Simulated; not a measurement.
{"formula": "In6SnBi4", "space_group": "P-6m2", "property": "Mössbauer parameters", "of": {"nucleus": "119Sn"}, "method": {"name": "r²SCAN+rVV10", "program": "dft", "known_error": "In our tests its isomer shifts missed 27 measured ones by 0.12 mm/s on average, and its splittings were typically a quarter off, and too large for tin(II)."}, "notes": ["The parameters are for atoms at rest. Velocities are for the γ ray of 23.87 keV.", "The isomer shift is against CaSnO₃ or SnO₂, from the density at the nucleus by a straight line that is fitted to the measured shifts of 27 sites. How well it ranks similar crystals hasn't been tested.", "Spin–orbit coupling is left out, which can move the gradients at and beside In, Sn and Bi. In our tests it moved some heavy elements' by next to nothing, and Bi's in Bi₂Se₃ by over half."], "caution": "Some of these results are doubtful; see the notes after them.", "values": {"sites": {"Sn": {"isomer_shift_mm_per_s": 2.85, "quadrupole_splitting_mm_per_s": null}}}, "structure": {"cell": {"a": 10.586, "c": 3.324}, "sites": [["In", "3j", 0.5033, 0.4967, 0], ["In", "3k", 0.1505, 0.8495, 0.5], ["Sn", "1a", 0, 0, 0], ["Bi", "1c", "1/3", "2/3", 0], ["Bi", "3k", 0.8054, 0.1946, 0.5]], "relaxed_in": "r²SCAN+rVV10", "starting_structure": "a calculated one from the Alexandria database"}, "ground_state": {"method": "r²SCAN+rVV10", "program": "dft", "energy_above_hull_meV_per_atom": 139, "magnetic_order": "none"}, "notes_on_the_results": {"notes": ["At Sn the quadrupole splitting comes out as 0.25 mm/s in size. That isn't given as a value, since a coarser mesh of k-points changes it by 0.07 mm/s.", "The remaining notes are on the crystal's structure and ground state.", "The crystal's relaxation moved far from the starting structure."]}, "run_times": {"this_property": ["r²SCAN+rVV10 single point with electric field gradients (11 atoms, 684 k-points): 16 s on 16 vCPUs (AMD EPYC).", "r²SCAN+rVV10 single point with electric field gradients (11 atoms, 375 k-points): 35 s on 4 vCPUs (AMD EPYC).", "Together these used 6.6 vCPU-minutes."]}}